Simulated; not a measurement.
{"material": "amorphous Al₇₀Hf₁₆Si₁₄ oxide", "family": "amorphous high-κ oxides", "design": {"base": "Al", "second": "Si", "second_percent": 14, "third": "Hf", "third_percent": 16, "fourth": null, "fourth_percent": 0, "nitrogen": 0}, "nominal_atomic_percent": {"Al": 26.42, "Hf": 6.04, "O": 62.26, "Si": 5.28}, "method": "The learned potential PET-MAD-S 1.6 cooled 6 melts of about 98 atoms (starting temperature 2900 to 3500 K) at 64 to 78 K/ps, with its pressure corrected to DFT's, to 45% of their starting temperature, and then to 300 K in a few ps. r²SCAN+rVV10 then relaxed each glass's atoms and volume at 0 K. Springs kept the hot anions from pairing. So fast a quench leaves more disorder than a real glass has, and the composition may really crystallise or unmix. VASP then calculated the cells in r²SCAN+rVV10 at one k-point, without spin. A cell counts as relaxed if no force is over 0.15 eV/Å. A learned potential proposes how the ions follow a strain or a field, and directions in which it slides are pinned. That can leave one cell's modulus a fifth too high. The moduli are Voigt's averages, an upper bound. Neighbours are counted within 1.32 times the cation's usual distance to its three nearest anions, and their means are over the cations. The mean bond length averages each kind of bond's median. The formation energy is from the elements' crystals and molecules, whose runs had their own cutoff and k-meshes, with no correction. The electrons' responses are plain r²SCAN's. The spectrum is of independent electrons on a finer mesh, with the empty bands raised by HSE06's shift. Tauc's line is fitted where α is 30,000 to 200,000 per cm, and no gap is given where it ends well below the cells' lowest transitions. The index is at 633 nm, from ε∞ in a finite field, with that spectrum's dispersion.", "check_against_measurements": {"summary": "Against measurements on dense films and bulk glasses of oxides and oxynitrides, this method's mean error, and its root-mean-square error in a change, were: density 1% low and 5% (45 cases); Young's modulus 18% low and 21% (29 cases); index 1% high and 3% (34 cases); dielectric constant κ 3% low and 37% (76 cases); Tauc gap 13% low and 23% (31 cases, and 1 with no value). Over amorphous materials of all sorts, they were 1% high and 2% for 50 bond lengths, and 1% high and 13% for 53 coordination numbers. No formation energy or thermal conductivity was compared.", "properties": {"density": {"bar": "met", "least_change_taken_as_resolved": "12%"}, "Young's modulus": {"bar": "missed, with an error in a change of 21% (23% among films), against a bar of 11% and 64% for predicting no change", "least_change_taken_as_resolved": "26%"}, "refractive index": {"bar": "missed, with an error in a change of 4.1% among films, against a bar of 3.5% and 19% for predicting no change", "least_change_taken_as_resolved": "7%"}, "dielectric constant κ": {"bar": "missed, with an error in a change of 37% (45% among films), against a bar of 15% and 90% for predicting no change", "least_change_taken_as_resolved": "57%"}, "Tauc gap": {"bar": "missed, with an error in a change of 23%, against a bar of 9% and 39% for predicting no change", "least_change_taken_as_resolved": "26%"}, "mean bond length": {"bar": "missed, with an error in a change of 2.7% among films, against a bar of 2% and 22% for predicting no change", "least_change_taken_as_resolved": "4%"}, "mean coordination number": {"bar": "missed, with an error in a change of 13% (15% among films), against a bar of 10% and 69% for predicting no change", "least_change_taken_as_resolved": "17%"}}}, "density_g_per_cm3": {"mean": 4.351, "standard_error": 0.042, "cells": 6}, "youngs_modulus_gpa": {"mean": 151.541, "standard_error": 4.213, "cells": 6}, "refractive_index": {"mean": 1.737, "standard_error": 0.009, "cells": 4}, "static_dielectric_constant": {"mean": 9.949, "standard_error": 0.405, "cells": 4}, "tauc_gap_ev": {"mean": 6.043, "standard_error": 0.108, "cells": 4}, "mean_coordination": {"mean": 4.852, "standard_error": 0.026, "cells": 6}, "mean_bond_length_angstrom": {"mean": 1.853, "standard_error": 0.002, "cells": 6}, "formation_energy_ev_per_atom": {"mean": -3.261, "standard_error": 0.003, "cells": 6}, "reuss_lower_bound_on_youngs_modulus_gpa": 142.397, "neighbours": {"Al": {"O": {"number": 4.641, "median_distance_angstrom": 1.811}}, "Hf": {"O": {"number": 6.444, "median_distance_angstrom": 2.108}}, "O": {"Al": {"number": 1.967, "median_distance_angstrom": 1.811}, "Hf": {"number": 0.63, "median_distance_angstrom": 2.108}, "Si": {"number": 0.342, "median_distance_angstrom": 1.628}}, "Si": {"O": {"number": 4.065, "median_distance_angstrom": 1.628}}}, "spectrum": {"note": "Near and below the gap it includes the defect states that so fast a quench leaves.", "photon_energy_ev": [5.0, 5.5, 6.0, 6.5, 7.0, 7.5, 8.0, 8.5, 9.0], "epsilon_2": [0.0, 0.001, 0.028, 0.158, 0.399, 0.972, 1.418, 1.858, 2.076]}, "notes_on_the_results": {"remarks": ["HSE06's highest filled and lowest empty levels at Γ, which may be a defect's, lie 5.64, 5.61, 5.68, 5.58 eV apart in the cells. It puts the six levels on each side of the gap 1.20 eV further apart, on average, than r²SCAN does.", "Tauc's line is fitted to the cells' mean r²SCAN spectrum of independent electrons, raised by that much, where α is 30,000 to 200,000 cm⁻¹. α first reaches 10,000 cm⁻¹ at 6.25 eV and 100,000 cm⁻¹ at 7.15 eV.", "The cells' own indices are 1.759, 1.733, 1.741, 1.715, and those cells' mean density is 4.347 g/cm³."]}, "run_times": ["melt and quench on the learned potential PET-MAD-S 1.6 (with VASP's single points, to correct its pressure), 6 runs (98 to 101 atoms): 5,520 to 10,373 s each on 4 vCPUs (AMD EPYC).", "r²SCAN+rVV10 relaxation in VASP, 6 runs (98 to 101 atoms): 230 to 352 s each on 16 vCPUs (AMD EPYC, Intel Xeon).", "r²SCAN response to a field in VASP, 4 runs (98 to 101 atoms): 689 to 1,121 s each on 16 vCPUs (AMD EPYC, Intel Xeon).", "r²SCAN+rVV10 force constants in VASP, 4 runs (98 to 101 atoms): 440 to 737 s each on 16 vCPUs (AMD EPYC, Intel Xeon).", "r²SCAN+rVV10 elastic constants in VASP, 6 runs (98 to 101 atoms): 675 to 947 s each on 16 vCPUs (AMD EPYC, Intel Xeon).", "HSE06 levels in VASP, 4 runs (98 to 101 atoms): 120 to 183 s each on 16 vCPUs (AMD EPYC, Intel Xeon).", "r²SCAN optical spectrum in VASP, 4 runs (98 to 101 atoms): 314 to 621 s each on 16 vCPUs (AMD EPYC, Intel Xeon)."]}